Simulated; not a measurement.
{"formula": "Sr4O(SeO3)Se2", "space_group": "Pm", "property": "point defect", "of": {"defect": "N on O's site", "site": ["O", "2c", 0.1809, 0.1422, 0.3557]}, "method": {"name": "r²SCAN supercell at one k-point, searched from several starting structures in PBEsol, relaxed in VASP, given its energies by single points in our DFT code, corrected for its size, and set against HSE06's band edges", "program": "VASP 6.6.1 for the supercells' structures, with our DFT code for their energies, our DFT code for the band edges and the permittivity, and pydefect 0.10.1 for the correction", "known_error": "Twenty-four acceptors' levels were 0.26 eV from measured ones on average, and mostly too deep, and localised holes were up to 0.8 eV too deep; formation energies were 0.5 eV off for Schottky and Frenkel pairs, nearly all in halides, and a like calculation of neutral oxygen vacancies was 0.8 eV off. All those tests but the oxygen vacancies' had VASP's energies for the supercells, and not our DFT code's. The cells weren't relaxed again in our DFT code, which would usually change the energies only slightly. A capture's relaxation and emission peak are more sensitive to that."}, "notes": ["The remaining notes are on the crystal's structure and ground state.", "The gap in r²SCAN is typically 20 to 30% too narrow, by our tests."], "caution": "Some of these results are doubtful; see the notes after them.", "values": {"host_band_gap_eV": 3.35, "stable_charges": [0, -1], "further_charges_may_be_stable": true, "transition_levels": [{"charges": "0/-1", "above_valence_band_eV": 0.8, "below_conduction_band_eV": 2.55, "kind": "hole localised at the defect"}], "formation_energy_with_fermi_level_at_valence_band_top_eV": {"0": 3.34, "-1": 4.14}, "formation_energy_with_fermi_level_in_mid_gap_eV": 2.47, "growth_for_these_energies": {"favours_the_defect": "most", "chemical_potentials_from_elements_at_0_K_eV": {"N": -1.03, "O": -1.84}, "in_equilibrium_with": ["the phases into which the crystal would decompose, in its place", "N₂ gas at 1000 K and 1 bar", "solid SrSe from the Materials Project", "solid SrSeO₃ from the Materials Project"]}, "unpaired_electrons": {"0": 1, "-1": 0}, "capture_of_a_carrier": {"charge_before": 0, "captures": "electron", "zero_phonon_line_eV": 2.55, "relaxation_energy_eV": 0.78, "mean_phonon_energy_meV": 30, "huang_rhys_factor": 25.5, "classical_barrier_to_nonradiative_capture_eV": 1.01, "emission_peak_if_radiative_eV": 1.77, "emission_width_at_300_K_eV": 0.5}}, "structure": {"cell": {"a": 4.202, "b": 9.215, "c": 6.625, "beta": 108.35}, "sites": [["Sr", "1a", 0, 0, 0], ["Sr", "1b", 0.0506, 0.5, 0.0975], ["Sr", "2c", 0.7482, 0.2758, 0.4988], ["O", "1a", 0.8819, 0, 0.5886], ["O", "1b", 0.6701, 0.5, 0.332], ["O", "2c", 0.1809, 0.1422, 0.3557], ["Se", "1a", 0.2561, 0, 0.5379], ["Se", "2c", 0.4516, 0.2586, 0.8931]], "relaxed_in": "r²SCAN", "starting_structure": "a calculated one from the Alexandria database"}, "ground_state": {"method": "r²SCAN", "program": "our DFT code", "energy_above_hull_meV_per_atom": 116, "magnetic_order": "none"}, "notes_on_the_results": {"notes": ["Charges from +1 to −1 were calculated, in a supercell of 55 atoms whose images lie 11.3 Å apart. There, at one mean-value k-point, away from Γ, VASP relaxed ten defect structures with PBEsol, and then, with r²SCAN, the best at each charge that the defect held. A relaxation stops, often at its first step in the second functional, once it is predicted to gain under 4 meV more in the first or 8 meV in the second, and that gain is counted. One that runs out of steps may have up to 50 meV left. The size correction (after Kumagai and Oba) uses a static permittivity of 11.5 to 14.8 by axis. Of three sites it is on the one that is lowest at a charge of −1, by 0.09 and 2.08 eV in PBEsol. Its other charges were started only there, and on another site its levels may differ.", "Aligned by the mean electrostatic potential, HSE06's valence-band top lies 0.34 eV below r²SCAN's, and its conduction-band bottom 0.14 eV above r²SCAN's, whose gap is 2.87 eV with the supercell's settings. Unless it is said below, a deep level stays put while those edges move, so its depth changes by that edge's shift.", "The formation energies and levels are from single points in our DFT code with r²SCAN, at the same k-point, on the structures that VASP relaxed: the perfect cell's and the defect's at charges of +1, 0 and −1, and also as the trapped hole distorts it. The elements' energies are our DFT code's too, as the chemical potentials are. The structures, the spins, the orbitals that decide which states count and the relaxation that follows a capture are VASP's. So are r²SCAN's own gap and band edges above, and the energy by which the perfect crystal traps a carrier, which therefore compares only roughly with the energies here.", "At the level (0/−1) the hole is localised on and around one Se (one with 7 Sr neighbours). Its energy is taken from the orbital that it empties, in the distorted cell with that orbital filled, since r²SCAN would spread it out, and moves with the valence-band top from r²SCAN to HSE06. It isn't known whether the defect can turn positive, since no starting structure put a second hole into the first one's distortion.", "At a charge of −1, it has 1 Se at 1.70 Å, where O had 1 Se at 1.74 Å. At a charge of 0 the defect has the localised hole. 48% of its orbital is on one Se, with 30% on one O nearby. The Se's 7 bonds to Sr, of 3.22 to 3.59 Å, change by between −0.05 and +0.16 Å.", "These energies put the crystal 116 meV per atom above its competing phases of other formulas, so it is taken as level with them, which narrows the chemical potentials' range or fixes them.", "At a charge of 0 the defect can capture an electron from the conduction-band bottom, which frees 2.55 eV. The atoms then move, by 4.6 amu^½ Å in mass-weighted distance, and give 0.78 eV to phonons, so the emission peaks at 1.77 eV. Of that relaxation, 0.30 eV is the correction for the cell's size, mostly for the ions' polarisation beyond it. The motion and its forces are only those within the cell. By the forces that set off that motion, the phonons' mean energy is 30 meV, and so the Huang–Rhys factor is 26. That makes the band 0.36 eV wide at half its height in the cold, and 0.50 eV at 300 K. The two states' parabolas cross 1.0 eV up, which is the classical barrier to capture without light. Any error in HSE06's gap passes into these energies. Stiff modes rule the phonons' mean energy, so the Huang–Rhys factor is a lower bound. The electron is taken from its band's edge, though by this method it first traps itself in this crystal, by 0.39 eV, which would lower the zero-phonon line by as much. In our tests in GaN, this method's emission peaks were 0.15 to 0.9 eV too low.", "By this method a hole also traps itself in the perfect crystal, by 0.35 eV, so no more than the rest of its depth binds it to the defect.", "N₂ and O₂ are taken as no richer than at 1000 K and 1 bar, and all else is at 0 K. No growth is in equilibrium with so unstable a crystal. Its own atoms' chemical potentials are on average 0.12 eV higher than those that are used, and one element's may be many times that, which would shift the formation energies, but not the levels.", "Only the nearest neighbours are listed, so longer bonds may be left out. HSE06 often makes so wide a gap too narrow, by a few tenths of an eV or, in the widest, by over 2 eV, so levels may lie further from one edge or both than is given, and one just inside the true gap may be missed. The edges' error also passes into the formation energies of charged states, and of those with a shallow or localised carrier."]}, "run_times": {"this_property": ["Our DFT code, r²SCAN single point (11 atoms, 40 k-points): 14 s on 4 vCPUs (AMD EPYC).", "Our DFT code, HSE06 single point with band energies (11 atoms, 40 k-points, bands at 4 k-points): 97 s on 16 vCPUs (AMD EPYC).", "Our DFT code, r²SCAN single point with band energies (11 atoms, 90 k-points, bands at 4 k-points): 19 s on 4 vCPUs (AMD EPYC).", "Our DFT code, r²SCAN DFPT Γ-point phonons, permittivity and Born charges with their ground state (11 atoms, 60 k-points, further k-points of its own for the field's response): 40 s on 16 vCPUs (AMD EPYC).", "pydefect, finite-size charge corrections, 23 runs: 1 to 3 s each on 4 vCPUs (AMD EPYC), summing to 52 s.", "Our DFT code, r²SCAN single point, 5 runs (55 atoms, 1 k-point): from 27 s (charged cell) to 94 s (spin-polarised) on 4 vCPUs (Intel Xeon), summing to 4.7 min.", "Our DFT code, r²SCAN single point with band energies (11 atoms, 90 k-points, bands at 15 k-points): 49 s on 4 vCPUs (Intel Xeon).", "Its runs, timed or not, include those on the perfect crystal, and any on an element, but not those behind its hull of competing phases."]}}